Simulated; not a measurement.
{"formula": "SrNiPd2Ga4", "space_group": "R-3m", "property": "plasma frequency and Fermi velocity", "method": {"name": "r²SCAN", "program": "The DFT code and BoltzTraP2 26.3.1", "known_error": "In our tests on 28 metals, its plasma frequencies missed the measured ones by 13% in the median and were mostly too high, most of all in the magnets Fe and FeSn, at 1.7 and 2.6 times the measured."}, "notes": ["BoltzTraP2 interpolated the bands from 438 irreducible k-points. The sums over the Fermi surface are at 300 K, without spin–orbit coupling. The plasma frequency is Drude's, unscreened. All electrons are taken to have one mean free path λ, which isn't calculated. Correlations that make electrons heavier are left out."], "values": {"plasma_frequency_eV": 5.31, "rms_fermi_velocity_1e5_m_per_s": 7.44, "resistivity_times_mean_free_path_1e-16_ohm_m2": 13.9, "lowest_plasma_frequency_eV": 2.74, "highest_plasma_frequency_eV": 6.21, "resistivity_times_mean_free_path_along_best_axis_1e-16_ohm_m2": 10.4, "resistivity_times_mean_free_path_along_worst_axis_1e-16_ohm_m2": 41.7}, "structure": {"cell": {"a": 4.219, "c": 27.864}, "sites": [["Sr", "3a", 0, 0, 0], ["Ni", "3b", 0, 0, 0.5], ["Pd", "6c", 0, 0, 0.2304], ["Ga", "6c", 0, 0, 0.1369], ["Ga", "6c", 0, 0, 0.4096]], "relaxed_in": "r²SCAN", "starting_structure": "a calculated one from the Alexandria database"}, "ground_state": {"method": "r²SCAN", "program": "dft", "energy_above_hull_meV_per_atom": 90, "magnetic_order": "none"}, "notes_on_the_results": {"notes": ["The plasma frequency is 6.21 eV in the ab plane and 2.74 along c, with a root mean square of 5.31. On their own k-mesh, these sums have 0.35 states per eV and atom at the Fermi level.", "The resistivity times λ is 10.4 × 10⁻¹⁶ Ω m² in the ab plane and 41.7 along c, with a harmonic mean of 13.9."]}, "run_times": {"this_property": ["r²SCAN single point with band energies (8 atoms, 392 k-points, bands at 66 k-points): 17 s on 4 vCPUs (AMD EPYC).", "r²SCAN single point with band energies, 4 runs (8 atoms, 392 k-points): from 11 s (bands at 169 k-points) to 15 s (bands at 320 k-points) on 16 vCPUs (AMD EPYC), summing to 48 s.", "BoltzTraP2, band interpolation and Boltzmann transport, 3 runs (8 atoms, 6 bands): from 11 s (66 irreducible k-points) to 12 s (169 irreducible k-points) on 4 vCPUs (AMD EPYC), summing to 34 s.", "Together these used 16 vCPU-minutes."]}}